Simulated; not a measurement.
{"formula": "Sr2CaPtO6", "space_group": "P2_1/c", "property": "phonon spectrum", "method": {"name": "harmonic phonons by finite displacements in r²SCAN", "program": "The DFT code for the forces and phonopy 4.13 for the interpolation, with our own scripts for the force constants and sums", "known_error": "In our tests on crystals that r²SCAN makes magnetic metals, the highest optical frequency at Γ, without any longitudinal shift, was typically 4% from the measured one and at worst 19% (12 crystals), but it gave a stable ferromagnet (hcp Co) a large imaginary mode in two programs."}, "notes": ["The force constants are from frozen waves at 8 distinct wavevectors, on a superlattice that is at least 11 Å across.", "The k-mesh stands for a supercell 46 Å across, and not the 48 or more that we aim at in a metal, to keep within our limits on one calculation's memory and time.", "The electrons are smeared by 0.15 eV, which weakens any anomaly that comes from the Fermi surface.", "The sums over the modes are given whether or not the crystal survives to each temperature, and leave out anharmonicity, thermal expansion, the electrons' part and the spins' part.", "The k-points can move a metal's low modes far: in our tests a denser mesh raised one by half in one metal, and made a large imaginary one real in another.", "The spectrum is that of this magnetic state, and weak moments that the real metal lacks could hide an instability.", "An instability that the Fermi surface causes between the calculated wavevectors could be missed, as could a weak one to a uniform strain.", "The Debye temperature is that of a Debye spectrum with the same mean frequency, and can lie far from the usual one, which rests on the sound waves.", "The dispersion's lines are in the reciprocal axes of the conventional cell, and run from Γ up to the wave that doubles the primitive cell. A point with * is interpolated, which is least sure for the lowest branches, and can make a real mode imaginary.", "Wavevectors q are in the reciprocal axes of the conventional cell.", "The values leave out spin–orbit coupling.", "The remaining notes are on the crystal's structure and ground state.", "Without a U, r²SCAN can turn an insulating oxide or halide with moments into a metal.", "The magnetic orders were compared without spin–orbit coupling, which is strong on Pt, and can change which is lowest.", "r²SCAN can give a metal moments that are too large, or that the real one lacks, and can choose the wrong order."], "caution": "Some of these results are doubtful; see the notes after them.", "values": {"has_imaginary_modes": false, "highest_frequency_cm-1": 708, "optical_frequencies_at_gamma_cm-1": [78, 96, 97, 101, 106, 108, 113, 113, 116, 123, 124, 131, 139, 143, 146, 147, 159, 165, 191, 233, 233, 237, 251, 262, 264, 268, 273, 282, 292, 295, 307, 327, 327, 340, 343, 352, 360, 373, 374, 378, 381, 384, 388, 406, 421, 488, 536, 544, 582, 595, 596, 608, 610, 611, 626, 658, 708], "frequencies_at_zone_boundary_cm-1": {"q = (1/2, 0, 0)": [52, 63, 74, 84, 84, 88, 93, 100, 104, 106, 107, 119, 132, 140, 145, 146, 148, 150, 154, 159, 163, 181, 207, 221, 245, 245, 267, 270, 275, 275, 282, 289, 303, 309, 316, 325, 335, 343, 351, 366, 366, 368, 371, 372, 391, 395, 413, 418, 527, 536, 540, 547, 594, 599, 607, 609, 617, 618, 706, 706], "q = (0, 0, 1/2)": [53, 53, 57, 57, 94, 94, 105, 105, 108, 108, 121, 121, 124, 124, 137, 137, 142, 142, 160, 160, 174, 174, 214, 214, 251, 251, 264, 264, 277, 277, 285, 285, 300, 300, 325, 325, 339, 339, 359, 359, 372, 372, 384, 384, 389, 389, 395, 395, 522, 522, 559, 559, 595, 595, 604, 604, 611, 611, 701, 701], "q = (0, 1/2, 1/2)": [62, 62, 77, 77, 88, 88, 89, 89, 106, 106, 111, 111, 140, 140, 149, 149, 152, 152, 156, 156, 183, 183, 207, 207, 255, 255, 262, 262, 277, 277, 278, 278, 308, 308, 325, 325, 347, 347, 354, 354, 368, 368, 372, 372, 389, 389, 409, 409, 523, 523, 541, 541, 600, 600, 606, 606, 618, 618, 706, 706], "q = (1/2, 1/2, 1/2)": [63, 63, 80, 80, 86, 86, 95, 95, 101, 101, 108, 108, 117, 117, 124, 124, 129, 129, 163, 163, 190, 190, 235, 235, 241, 241, 248, 248, 265, 265, 303, 303, 314, 314, 327, 327, 337, 337, 351, 351, 369, 369, 387, 387, 405, 405, 423, 423, 509, 509, 574, 574, 601, 601, 611, 611, 622, 622, 661, 661], "q = (1/2, 1/2, 0)": [65, 65, 73, 73, 86, 86, 94, 94, 101, 101, 104, 104, 122, 122, 128, 128, 147, 147, 163, 163, 186, 186, 229, 229, 246, 246, 252, 252, 266, 266, 301, 301, 310, 310, 327, 327, 331, 331, 356, 356, 364, 364, 374, 374, 411, 411, 419, 419, 522, 522, 562, 562, 601, 601, 607, 607, 616, 616, 677, 677], "q = (1/2, 0, 1/2)": [72, 72, 76, 76, 84, 84, 92, 92, 105, 105, 113, 113, 129, 129, 138, 138, 150, 150, 152, 152, 175, 175, 217, 217, 246, 246, 271, 271, 273, 273, 290, 290, 292, 292, 326, 326, 344, 344, 352, 352, 362, 362, 376, 376, 404, 404, 411, 411, 533, 533, 548, 548, 597, 597, 606, 606, 616, 616, 698, 698], "q = (0, 1/2, 0)": [73, 73, 78, 78, 88, 88, 89, 89, 103, 103, 117, 117, 118, 118, 145, 145, 147, 147, 160, 160, 184, 184, 214, 214, 254, 254, 258, 258, 274, 274, 281, 281, 312, 312, 321, 321, 337, 337, 364, 364, 370, 370, 373, 373, 390, 390, 410, 410, 528, 528, 542, 542, 598, 598, 608, 608, 616, 616, 697, 697]}, "dispersion_cm-1": {"(ζ, 0, 0)": {"ζ = 0": [0, 0, 0, 78, 96, 97, 101, 106, 108, 113, 113, 116, 123, 124, 131, 139, 143, 146, 147, 159, 165, 191, 233, 233, 237, 251, 262, 264, 269, 273, 281, 292, 295, 307, 327, 327, 340, 343, 352, 360, 373, 374, 378, 381, 385, 388, 406, 421, 488, 536, 544, 582, 595, 596, 608, 610, 611, 626, 658, 708], "ζ = 1/4*": [53, 54, 71, 81, 88, 88, 99, 100, 102, 104, 114, 123, 125, 133, 134, 140, 142, 145, 154, 154, 173, 177, 223, 225, 241, 250, 264, 266, 271, 283, 283, 292, 298, 305, 323, 326, 334, 346, 352, 356, 366, 372, 375, 380, 384, 398, 407, 415, 510, 537, 541, 573, 596, 597, 600, 609, 612, 616, 690, 707], "ζ = 1/2": [52, 63, 74, 84, 84, 88, 93, 100, 104, 106, 107, 119, 132, 140, 145, 146, 148, 150, 154, 159, 163, 181, 207, 221, 245, 245, 267, 270, 275, 275, 282, 289, 303, 309, 316, 325, 335, 343, 351, 366, 366, 368, 371, 372, 391, 395, 413, 418, 527, 536, 540, 547, 594, 599, 607, 609, 617, 618, 706, 706]}, "(0, ζ, 0)": {"ζ = 0": [0, 0, 0, 78, 96, 97, 101, 106, 108, 113, 113, 116, 123, 124, 131, 139, 143, 146, 147, 159, 165, 191, 233, 233, 237, 251, 262, 264, 269, 273, 281, 292, 295, 307, 327, 327, 340, 343, 352, 360, 373, 374, 378, 381, 385, 388, 406, 421, 488, 536, 544, 582, 595, 596, 608, 610, 611, 626, 658, 708], "ζ = 1/4*": [41, 45, 65, 83, 86, 92, 95, 103, 106, 111, 114, 119, 120, 127, 129, 135, 142, 147, 154, 163, 172, 189, 220, 225, 248, 254, 258, 262, 272, 274, 281, 289, 301, 313, 324, 325, 330, 351, 355, 360, 371, 373, 374, 378, 385, 385, 410, 417, 505, 533, 542, 562, 597, 600, 605, 611, 612, 622, 676, 706], "ζ = 1/2": [73, 73, 78, 78, 88, 88, 89, 89, 103, 103, 117, 117, 118, 118, 145, 145, 147, 147, 160, 160, 184, 184, 214, 214, 254, 254, 258, 258, 274, 274, 281, 281, 312, 312, 321, 321, 337, 337, 364, 364, 370, 370, 373, 373, 390, 390, 410, 410, 528, 528, 542, 542, 598, 598, 608, 608, 616, 616, 697, 697]}, "(0, 0, ζ)": {"ζ = 0": [0, 0, 0, 78, 96, 97, 101, 106, 108, 113, 113, 116, 123, 124, 131, 139, 143, 146, 147, 159, 165, 191, 233, 233, 237, 251, 262, 264, 269, 273, 281, 292, 295, 307, 327, 327, 340, 343, 352, 360, 373, 374, 378, 381, 385, 388, 406, 421, 488, 536, 544, 582, 595, 596, 608, 610, 611, 626, 658, 708], "ζ = 1/4*": [28, 30, 58, 72, 80, 96, 105, 106, 107, 112, 116, 122, 124, 127, 134, 137, 142, 143, 153, 164, 164, 186, 218, 225, 246, 252, 264, 264, 273, 277, 282, 292, 294, 305, 324, 329, 335, 345, 351, 362, 369, 375, 381, 383, 386, 386, 402, 410, 499, 539, 542, 579, 595, 598, 603, 609, 610, 612, 680, 708], "ζ = 1/2": [53, 53, 57, 57, 94, 94, 105, 105, 108, 108, 121, 121, 124, 124, 137, 137, 142, 142, 160, 160, 174, 174, 214, 214, 251, 251, 264, 264, 277, 277, 285, 285, 300, 300, 325, 325, 339, 339, 359, 359, 372, 372, 384, 384, 389, 389, 395, 395, 522, 522, 559, 559, 595, 595, 604, 604, 611, 611, 701, 701]}}, "density_of_states": {"bin_width_cm-1": 40, "percent_of_modes": [0, 5, 14, 12, 4, 3, 10, 7, 10, 9, 5, 0, 1, 5, 4, 7, 1, 3]}, "mean_frequency_cm-1": 301, "mean_frequency_by_element_cm-1": {"Sr": 118, "Ca": 256, "Pt": 202, "O": 387}, "debye_temperature_of_the_mean_frequency_K": 578, "widest_gap_cm-1": 65, "branch_groups": [{"branches": 22, "range_cm-1": [0, 191], "kinetic_energy_percent": {"Sr": 51, "O": 26, "Pt": 20}}, {"branches": 26, "range_cm-1": [207, 423], "kinetic_energy_percent": {"O": 72, "Ca": 21}}, {"branches": 4, "range_cm-1": [488, 584], "kinetic_energy_percent": {"O": 99}}, {"branches": 6, "range_cm-1": [594, 626], "kinetic_energy_percent": {"O": 93}}, {"branches": 2, "range_cm-1": [658, 708], "kinetic_energy_percent": {"O": 95}}], "zero_point_energy_meV_per_atom": 56.0, "vibrational_free_energy_meV_per_atom": {"50 K": 56, "100 K": 54, "200 K": 42, "298 K": 21, "600 K": -79, "1000 K": -268}, "vibrational_entropy_J_per_K_mol_atoms": {"50 K": 2.0, "100 K": 6.7, "200 K": 16.0, "298 K": 23.5, "600 K": 39.0, "1000 K": 51.3}, "isochoric_heat_capacity_J_per_K_mol_atoms": {"50 K": 4.3, "100 K": 9.8, "200 K": 17.0, "298 K": 20.3, "600 K": 23.6, "1000 K": 24.4}, "isochoric_specific_heat_at_298_K_J_per_g_K": 0.402, "mean_on_site_force_constant_N_per_m": {"Sr": 86, "Ca": 165, "Pt": 763, "O": 168}, "rms_displacement_along_one_axis_at_298_K_Å": {"Sr": 0.095, "Ca": 0.073, "Pt": 0.058, "O": 0.097}, "rms_displacement_along_one_axis_at_0_K_Å": {"Sr": 0.043, "Ca": 0.043, "Pt": 0.026, "O": 0.061}, "rms_displacement_by_axis_at_298_K_Å": {"Sr": {"a": 0.095, "b": 0.095, "c": 0.093}, "Ca": {"a": 0.074, "b": 0.073, "c": 0.074}, "Pt": {"a": 0.059, "b": 0.059, "c": 0.057}, "O": {"a": 0.096, "b": 0.098, "c": 0.097}}}, "structure": {"cell": {"a": 5.76, "b": 5.857, "c": 9.974, "beta": 124.85}, "sites": [["Sr", "4e", 0.2597, 0.0439, 0.75], ["Ca", "2a", 0, 0, 0], ["Pt", "2d", 0.5, 0, 0.5], ["O", "4e", 0.1921, 0.0215, 0.2696], ["O", "4e", 0.2682, 0.6917, 0.0391], ["O", "4e", 0.3558, 0.229, 0.0436]], "relaxed_in": "r²SCAN", "starting_structure": "a calculated one from the Alexandria database"}, "ground_state": {"method": "r²SCAN", "program": "dft", "energy_above_hull_meV_per_atom": 26, "magnetic_order": "ferromagnetic"}, "notes_on_the_results": {"notes": ["The zone's boundary is listed only where a wave doubles the cell. The softest mode there has 60% of its kinetic energy on Sr and 33% on O. O moves furthest.", "It's calculated as a metal, without LO–TO splitting, so if the real crystal has a gap, the top of each band of modes may be too low.", "The forces are those of its calculated ferromagnetic order at 0 K.", "The remaining notes are on the crystal's structure and ground state.", "Spin–orbit coupling takes the ground state's density of states at the Fermi level from 0.38 to 0.26 per eV per atom.", "By the formula's charges, its Pt has four 5d electrons, and in an octahedron spin–orbit coupling usually leaves such an ion with no moment (J = 0). So the real crystal may well have no moments on Pt, and no order of them. In our tests K₂OsBr₆ and Ba₂YIrO₆ kept their moments even with the coupling, though both are really non-magnetic (Warzanowski et al., doi:10.1103/PhysRevB.108.125120, 2023; and Hammerath et al., arXiv:1707.06027, 2017)."]}, "run_times": {"this_property": ["r²SCAN single point, 145 runs (spin-polarised): from 38 s (20 atoms, 256 k-points) to 6.5 min (40 atoms, 128 k-points) on 16 vCPUs, summing to 7.8 h.", "phonopy, phonon spectrum and thermal properties from given force constants (20 atoms): 2 s on 4 vCPUs (AMD EPYC).", "phonopy, phonon density of states from given force constants (20 atoms): 2 s on 4 vCPUs (AMD EPYC).", "phonopy, phonon dispersion from given force constants (20 atoms): 2 s on 4 vCPUs (AMD EPYC).", "Together these used 125 vCPU-hours."]}}